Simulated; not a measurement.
{"formula": "La3SnSb", "space_group": "Cmmm", "property": "electric field gradients and quadrupole couplings", "method": {"name": "r²SCAN+rVV10", "program": "dft", "known_error": "In our tests on 74 crystals, 83 quadrupole couplings of various elements lay typically 10% from the measured ones, and within 25% four times in five, though small ones can be far off."}, "notes": ["The gradients are for atoms at rest. Vzz is the tensor's principal value of largest size. A coupling is the size of eQVzz/h, for the isotope's tabulated quadrupole moment Q (Stone, IAEA, INDC(NDS)-0833, 2021). A site's number counts its element's sites in the structure's order.", "Spin–orbit coupling is left out, which can move the gradients at and beside Sn and Sb. In our tests it moved some heavy elements' by next to nothing, and Bi's in Bi₂Se₃ by over half.", "At La1, La2, La3 and Sn, a coarser mesh of k-points may change the gradient by up to a quarter, or by 0.04 × 10²¹ V/m² where it is small."], "caution": "Some of these results are doubtful; see the notes after them.", "values": {"sites": {"La1": {"Vzz_1e21_V_per_m2": 14.6, "asymmetry": 0.25, "isotope": "139La", "quadrupole_coupling_size_MHz": 72.8, "highest_NQR_line_MHz": 15.5}, "La2": {"Vzz_1e21_V_per_m2": -10.6, "asymmetry": 0.65, "isotope": "139La", "quadrupole_coupling_size_MHz": 52.6, "highest_NQR_line_MHz": 10.8}, "La3": {"Vzz_1e21_V_per_m2": -10.2, "asymmetry": 0.3, "isotope": "139La", "quadrupole_coupling_size_MHz": 50.8, "highest_NQR_line_MHz": 10.8}, "Sn": {"Vzz_1e21_V_per_m2": -7.72, "asymmetry": 0.98}, "Sb": {"Vzz_1e21_V_per_m2": -6.07, "asymmetry": 0.12, "Vzz_axis": "along a", "isotope": "121Sb", "quadrupole_coupling_size_MHz": 79.8, "highest_NQR_line_MHz": 23.9}}}, "structure": {"cell": {"a": 12.107, "b": 12.323, "c": 4.443}, "sites": [["La", "4e", 0.25, 0.25, 0], ["La", "4h", 0.1553, 0, 0.5], ["La", "4j", 0, 0.3464, 0.5], ["Sn", "4g", 0.3536, 0, 0], ["Sb", "4i", 0, 0.1493, 0]], "relaxed_in": "r²SCAN+rVV10", "starting_structure": "a calculated one, made by putting other elements into a structure from the Materials Project or the Crystallography Open Database and relaxing it with the learned potential PET-OMat"}, "ground_state": {"method": "r²SCAN+rVV10", "program": "dft", "energy_above_hull_meV_per_atom": 21, "magnetic_order": "none"}, "notes_on_the_results": {"notes": ["By Löwdin's projections, Sb's p orbital along the axis of Vzz holds 1.30 electrons, and the two across it 1.25 each on average. These counts move charge from anions to cations, so they compare only between sites with like neighbours, and to about 0.03 electron. In our tests an imbalance of under 0.2 electron followed the gradient poorly.", "Where the asymmetry is near 1, Vzz's sign and axis say little."]}, "run_times": {"this_property": ["r²SCAN+rVV10 single point with electric field gradients, 2 runs (10 atoms): 22 s (576 k-points) and 33 s (1,200 k-points) on 16 vCPUs (AMD EPYC).", "r²SCAN+rVV10 single point (10 atoms, 256 k-points): 21 s on 16 vCPUs (AMD EPYC).", "Together these used 20 vCPU-minutes."]}}